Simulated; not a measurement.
{"formula": "CaNi5Sn", "space_group": "Pnma", "property": "Bader charges", "method": {"name": "r²SCAN, with Bader's analysis of the density", "program": "our DFT code", "known_error": "In our tests on over 100 crystals, our DFT code's and VASP's mean charges of an element differed by 0.01 e in the median, and by about 0.3 e at most, in perchlorates, where our DFT code's match a calculation with all the electrons."}, "notes": ["Sites are numbered by element in the order of the structure's list, and are given only where an element's atoms differ by 0.05 e or more.", "A Bader charge is not an oxidation state: in a salt it's usually smaller, and in an alloy it also counts how the atoms share the space.", "Our own script averages the atoms' charges, and gives any maximum of the density on a bond between two like atoms of a non-metal or metalloid to those atoms.", "Electrons between the atoms, as in an electride, count as an atom's unless the density has a maximum there.", "The values leave out spin–orbit coupling."], "caution": "The crystal's structure or ground state is in some doubt; see the notes after the results.", "structure": {"cell": {"a": 8.032, "b": 4.809, "c": 10.189}, "sites": [["Ca", "4c", 0.247, 0.25, 0.0615], ["Ni", "4c", 0.0799, 0.25, 0.5153], ["Ni", "4c", 0.1889, 0.25, 0.7422], ["Ni", "4c", 0.4546, 0.25, 0.6047], ["Ni", "8d", 0.0647, -0.0002, 0.3103], ["Sn", "4c", 0.3587, 0.25, 0.3636]], "relaxed_in": "r²SCAN", "starting_structure": "a calculated one from the Alexandria database"}, "values": {"mean_charges_e": {"Ca": 1.33, "Ni": -0.3, "Sn": 0.18}, "charges_of_unlike_sites_e": {"Ni1": -0.31, "Ni2": -0.25, "Ni3": -0.37, "Ni4": -0.29}, "mean_basin_volumes_Å3": {"Ca": 12.0, "Ni": 13.4, "Sn": 19.4}}, "ground_state": {"method": "r²SCAN", "program": "our DFT code", "energy_above_hull_meV_per_atom": 43, "magnetic_order": "ferromagnetic", "kind_of_order_is_decided_in_this_method": false}, "notes_on_the_results": {"notes": ["The remaining notes are on the crystal's structure and ground state.", "The magnetic order is undecided, since the lowest states are too close to rank with confidence. DFT often gives a metal weak moments that the real one lacks, so this one's may not be real."]}, "run_times": {"this_property": ["Our DFT code, r²SCAN single point with Bader charges (28 atoms, 240 k-points, spin-polarised): 5.4 min on 16 vCPUs (Intel Xeon)."]}}